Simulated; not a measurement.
{"formula": "CaY5Mg6", "space_group": "Immm", "property": "Bader charges", "method": {"name": "r²SCAN, with Bader's analysis of the density", "program": "our DFT code", "known_error": "In our tests on over 100 crystals, our DFT code's and VASP's mean charges of an element differed by 0.01 e in the median, and by about 0.3 e at most, in perchlorates, where our DFT code's match a calculation with all the electrons."}, "notes": ["Sites are numbered by element in the order of the structure's list, and are given only where an element's atoms differ by 0.05 e or more.", "A Bader charge is not an oxidation state: in a salt it's usually smaller, and in an alloy it also counts how the atoms share the space.", "Our own script averages the atoms' charges, and gives any maximum of the density on a bond between two like atoms of a non-metal or metalloid to those atoms.", "Electrons between the atoms, as in an electride, count as an atom's unless the density has a maximum there.", "The remaining notes are on the crystal's structure and ground state.", "r²SCAN can give a metal moments that are too large, or that the real one lacks, and can choose the wrong order."], "values": {"mean_charges_e": {"Ca": 1.21, "Y": 0.97, "Mg": -1.01}, "charges_of_unlike_sites_e": {"Y1": 0.91, "Y2": 1.03, "Y3": 0.95, "Mg1": -1.09, "Mg2": -0.97}, "mean_basin_volumes_Å3": {"Ca": 16.8, "Y": 24.6, "Mg": 33.2}}, "structure": {"cell": {"a": 5.436, "b": 7.671, "c": 16.279}, "sites": [["Ca", "2a", 0, 0, 0], ["Y", "2d", 0.5, 0, 0.5], ["Y", "4i", 0, 0, 0.3326], ["Y", "4j", 0.5, 0, 0.1665], ["Mg", "4h", 0, 0.243, 0.5], ["Mg", "8l", 0, 0.2526, 0.1681]], "relaxed_in": "r²SCAN", "starting_structure": "a calculated one from the Alexandria database"}, "ground_state": {"method": "r²SCAN", "program": "our DFT code", "energy_above_hull_meV_per_atom": 9, "magnetic_order": "ferromagnetic"}, "run_times": {"this_property": ["Our DFT code, r²SCAN single point with Bader charges, 2 runs (12 atoms, 243 k-points, spin-polarised): 47 to 89 s each on 16 vCPUs."]}}